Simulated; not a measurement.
{"formula": "Sc2Te3", "space_group": "Immm", "property": "band gap under pressure", "method": {"name": "r²SCAN+rVV10, from cells of slightly less and more volume with the shape and atoms relaxed, at 0 K", "program": "dft", "known_error": "In our tests of r²SCAN on nine mostly stiff crystals without moments, the gap's dE/d ln V was on average 1.0 eV from the measured one and its dE/dP 7 meV per GPa, though a soft crystal's error per GPa can be many times that."}, "notes": ["The remaining notes are on the crystal's structure and ground state.", "With spin–orbit coupling a gap in r²SCAN+rVV10 is usually too narrow, so it needn't be nearer the real one than the gap without."], "caution": "Some of these results are doubtful; see the notes after them.", "values": {"gap_slope_with_pressure_meV_per_GPa": -101, "gap_slope_with_log_volume_eV": 3.78, "least_direct_gap_slope_with_log_volume_eV": 0.4, "hydrostatic_bulk_modulus_GPa": 37.4}, "structure": {"cell": {"a": 4.085, "b": 5.829, "c": 12.594}, "sites": [["Sc", "4i", 0, 0, 0.1639], ["Te", "2b", 0, 0.5, 0.5], ["Te", "4j", 0.5, 0, 0.3276]], "relaxed_in": "r²SCAN+rVV10", "starting_structure": "a calculated one from the Alexandria database"}, "ground_state": {"method": "r²SCAN+rVV10", "program": "dft", "energy_above_hull_meV_per_atom": 36, "band_gap_eV": 0.24, "band_gap_with_spin_orbit_eV": 0.0, "magnetic_order": "none"}, "notes_on_the_results": {"notes": ["With 1% less and more volume (steps of 0.01 in ln V), and the shape and atoms relaxed, the pressure changes by +0.38 and −0.37 GPa, which is a bulk modulus of 37.4 GPa. Each 1% of volume changes a by 0.25%, b by 0.20% and c by 0.55%.", "The r²SCAN+rVV10 gap changes by −38 meV when squeezed and by +38 meV when stretched, so dE/d ln V is 3.78 eV and dE/dP is −101.1 meV per GPa.", "The least direct gap changes by −3 meV when squeezed and by +5 meV when stretched, so its dE/d ln V is 0.40 eV and its dE/dP is −10.7 meV per GPa.", "A slope of under 1 eV in the volume is within the method's error, so even its sign is unsure.", "Spin–orbit coupling closes the gap in r²SCAN+rVV10, so these values, which leave it out, may be far off.", "The remaining notes are on the crystal's structure and ground state.", "The crystal lies 36 meV per atom above another structure of this formula, a measured one (COD 9008008) in space group Fddd.", "In r²SCAN+rVV10, a gap as narrow as this crystal's is often half the real one, or less."]}, "run_times": {"this_property": ["r²SCAN+rVV10 relaxation in a fixed cell, 6 runs (5 atoms, 243 k-points): from 5 s (1 step) to 10 s (4 steps) on 16 vCPUs (AMD EPYC), summing to 45 s.", "r²SCAN+rVV10 single point with band energies, 3 runs (5 atoms, 144 k-points, bands at 163 k-points): 22 s each on 4 vCPUs (Intel Xeon), summing to 66 s.", "Together these used 16 vCPU-minutes."]}}